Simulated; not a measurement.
{"formula": "Nb6GaSn", "space_group": "Amm2", "property": "Bader charges", "method": {"name": "r²SCAN, with Bader's analysis of the density", "program": "our DFT code", "known_error": "In our tests on over 100 crystals, our DFT code's and VASP's mean charges of an element differed by 0.01 e in the median, and by about 0.3 e at most, in perchlorates, where our DFT code's match a calculation with all the electrons."}, "notes": ["Sites are numbered by element in the order of the structure's list, and are given only where an element's atoms differ by 0.05 e or more.", "A Bader charge is not an oxidation state: in a salt it's usually smaller, and in an alloy it also counts how the atoms share the space.", "Our own script averages the atoms' charges, and gives any maximum of the density on a bond between two like atoms of a non-metal or metalloid to those atoms.", "Electrons between the atoms, as in an electride, count as an atom's unless the density has a maximum there.", "The values leave out spin–orbit coupling."], "values": {"mean_charges_e": {"Nb": 0.3, "Ga": -0.83, "Sn": -0.99}, "charges_of_unlike_sites_e": {"Nb1": 0.21, "Nb2": 0.2, "Nb3": 0.34, "Nb4": 0.36}, "mean_basin_volumes_Å3": {"Nb": 17.2, "Ga": 18.4, "Sn": 22.3}}, "structure": {"cell": {"a": 4.764, "b": 6.25, "c": 9.674}, "sites": [["Nb", "2a", 0, 0, 0], ["Nb", "2b", 0.5, 0, 0.2644], ["Nb", "4d", 0, 0.2455, 0.2394], ["Nb", "4e", 0.5, 0.2381, 0.527], ["Ga", "2a", 0, 0, 0.4804], ["Sn", "2b", 0.5, 0, 0.788]], "relaxed_in": "r²SCAN", "starting_structure": "a calculated one from the Alexandria database"}, "ground_state": {"method": "r²SCAN", "program": "our DFT code", "energy_above_hull_meV_per_atom": 43, "magnetic_order": "none"}, "run_times": {"this_property": ["Our DFT code, r²SCAN single point with Bader charges (8 atoms, 672 k-points): 48 s on 4 vCPUs (AMD EPYC)."]}}